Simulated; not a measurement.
{"fragment": "CH3CH2CH2", "formula": "C3H7", "face": "ScSi(010)", "about": "Part of a network of reactions for the thermal atomic layer deposition of ScSi on itself. The slab was cut from the crystal at rev-vdW-DF2's lattice (a = 3.975, b = 9.870, c = 3.658 Å), and is 7.6 Å thick, with its lowest 50% of atoms held and Sc and Si outermost. In rev-vdW-DF2 it had the lowest surface energy of 26 endings of 9 low-index faces that aren't polar, each in its smallest cell, at chemical potentials midway between those of the film's equilibria with its two neighbouring solids. In rev-vdW-DF2's tests of this slab with Cl, CO and an adatom, a finer k-mesh than the energies' moved an energy of adsorption by up to 0.01 eV (0.6%), a wider cell (where the site was the same) by 0.007 eV (0.3%), and more held layers by 0.02 eV (1.1%), where the percentages are of those energies' mean size. Its low work function can bring the program's warning of density in the vacuum, but 7.5 Å more vacuum moved the energies of HN(CH₃)₂, CH₃ and Br by at most 0.001 eV (0.1% of their binding).", "method": "Plane-wave PAW DFT. rev-vdW-DF2 made the structures and vibrations, from starts that learned potentials proposed, and r²SCAN+rVV10, optB88-vdW and RPBE are single points on those structures. optB88-vdW is close kin to rev-vdW-DF2, so their agreement shows little, and RPBE has no dispersion, so it binds large fragments too weakly. A star marks what is adsorbed. Each fragment is alone in its cell on a clean face, where a film that grows is crowded and rough. Energies are electronic, with no zero-point energy unless they say so. The slab is Sc32Si32, with its lowest 32 atoms held, in a cell of 1.16 nm² by 25 Å, with a dipole correction. Its k-mesh is 2×2 shifted for structures and 3×3 for energies, which are extrapolated from a Gaussian smearing of 0.2 eV. Each energy had a search for lower electronic states. rev-vdW-DF2's also tested for a magnet, and the other methods have spin only where it found one. Free molecules and solids were relaxed in rev-vdW-DF2 too, in cells and meshes of their own, and each method has one cutoff for them and the slab. Atoms count as bonded within 1.22 times the sum of their covalent radii plus 0.1 Å, and hollows of different stacking aren't told apart. Wavenumbers are with the slab held still, so by the reduced mass the stretch of a bond to one of its atoms is too low, by up to about half where that atom is much the lighter.", "search": "The learned potential PET-MAD relaxed 112 starts, which were made by docking it at random sites. It then tried 64 changes to the lowest. Another learned potential relaxed 144 more starts. DFT relaxed 5 of the proposed structures.", "known_errors": ["Against 9 binding energies of H, O and small molecules on Ru, Rh and Ir, derived from measurements, the mean absolute error was 0.33 eV (29% of the mean size) in rev-vdW-DF2, 0.49 (43%) in r²SCAN+rVV10, 0.33 (29%) in optB88-vdW and 0.29 (25%) in RPBE. In rev-vdW-DF2, all of them were too strong. RPBE's error is mostly that of NH₃ and two alkanes, which it binds too weakly or not at all. In rev-vdW-DF2, 7 differences between them of over 0.2 eV (0.61 on average) were 25% off, and 100% had the right sign. So rev-vdW-DF2 missed our pass mark (0.2 eV and 25%, with differences under 50% off and 85% right in sign). Trends between faces are barely tested. No measured case had a halogen, a precursor or a large ligand, or was on Mo or a compound.", "A random 75 early fragments were searched again, about three times as hard and from another seed. In rev-vdW-DF2 that found a state over 0.1 eV lower (3% of a mean formation energy) in 6 of them, by at most 0.8 eV. The larger ones among them had had about 50 to 65 starts on PET-MAD, where later ones have 112."], "formation_energy_eV": {"reaction": "3 CH4(g) → CH3CH2CH2* + 2.5 H2(g)", "rev-vdW-DF2": 1.19, "r²SCAN+rVV10": 1.35, "optB88-vdW": 1.13, "RPBE": 2.11, "range": "0.98 eV, 68% of their mean size (0.22 eV without RPBE)", "signs": "agree"}, "in_rev-vdW-DF2": {"bonded": "C to 2 Sc; C to 1 Sc; H to 1 Sc (×2)", "bonds_to_the_slab_Å": {"C1–Sc(s)": [2.33, 2.59], "C4–Sc(s)": [2.47], "H5–Sc(s)": [2.27], "H6–Sc(s)": [2.27]}, "own_bonds_Å": {"C1–C4": 1.51, "C4–C7": 1.53}, "bader_charge_e": -0.66, "bader_charges_e": {"C1": -0.45, "C4": -0.03, "C7": 0.04}, "work_function_eV": {"clean": 2.93, "with_it": 2.87}, "d_band_centre_of_the_bonded_atoms_when_clean_eV": 1.38, "largest_move_of_a_slab_atom_Å": 0.27, "wavenumbers_cm-1": "27 93 171 180 183 220 271 423 564 774 883 917 946 1050 1088 1199 1301 1347 1354 1374 1440 1444 1448 2667 2704 2814 2874 2936 3003 3012", "poses_and_their_eV_above_it_on_the_structures_mesh": [["C to 2 Sc; C to 1 Sc; H to 1 Sc (×2)", 0.0], ["C to 2 Sc; C to 1 Sc; H to 1 Sc", 0.11], ["C to 2 Sc", 0.19], ["C to 1 Sc (×2); H to 1 Sc", 0.28]], "structure_Å": "C1 0.00 0.00 1.99; H2 -0.30 1.01 2.34; H3 1.03 -0.22 2.34; C4 -0.94 -1.02 2.59; H5 -1.99 -0.83 2.23; H6 -0.66 -2.06 2.23; C7 -1.02 -1.10 4.11; H8 -1.73 -1.88 4.44; H9 -0.03 -1.34 4.53; H10 -1.34 -0.14 4.53; Sc(s) 0.96 1.05 0.14; Sc(s) -1.24 -1.34 0.15"}, "run_times": ["a search for a fragment's poses with the learned potential PET-MAD (74 atoms): 580 s on 16 vCPUs (Intel Xeon).", "relaxations with a learned potential, and not DFT (74 atoms): 24 s on one shared H100.", "rev-vdW-DF2 relaxation of a slab, 6 runs (64 to 74 atoms): 66 to 191 s each on 16 vCPUs (AMD EPYC, Intel Xeon).", "rev-vdW-DF2 single point on a slab, with a search for lower electronic states, 3 runs (64 to 74 atoms): 26 to 295 s each on 16 vCPUs (AMD EPYC, Intel Xeon).", "r²SCAN+rVV10 single point on a slab, with a search for lower electronic states, 2 runs (64 to 74 atoms): 99 to 160 s each on 16 vCPUs (AMD EPYC).", "optB88-vdW single point on a slab, with a search for lower electronic states, 2 runs (64 to 74 atoms): 34 to 67 s each on 16 vCPUs (AMD EPYC, Intel Xeon).", "RPBE single point on a slab, with a search for lower electronic states, 2 runs (64 to 74 atoms): 48 to 62 s each on 16 vCPUs (Intel Xeon).", "rev-vdW-DF2 force constants of an adsorbate by finite differences in the DFT code, 2 runs (74 atoms): 510 to 669 s each on 16 vCPUs (AMD EPYC, Intel Xeon)."]}